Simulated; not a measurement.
{"property": "core-level binding energies and their shifts (XPS)", "surface": "bare TiN(100)", "species": "SiH3(NSi2H6) (trisilylamine), adsorbed whole. 1 of its Si is bonded to 1 N of the surface; 2 of its H are each bonded to 1 Ti of the surface; its N is bonded to 1 Ti of the surface.", "structure_from": "r²SCAN+rVV10 in our DFT code relaxed it, after a search with a learned potential. It's the lowest structure found in which the adsorbate stays whole, but the search also met a lower product of a reaction. In that functional it lies at -1.90 eV from the clean slab and the free adsorbate.", "series": ["Core levels after adsorption of the monoaminosilanes on bare TiN(100), changing the amino group", "Core levels after adsorption of SiH3(NSi2H6) on the metals, nitrides and oxides that meet in selective deposition, changing the surface"], "slab": "The slab was cut from the bulk crystal, with 4 atomic layers. The lowest 2 are held at the bulk's places. Here its cell has 52 Ti, 53 N, 3 Si and 9 H in all, on 1.16 nm², which makes 0.86 of the added species per nm².", "definition": "A binding energy is the energy that takes one electron out of that atom's core shell, with the other electrons relaxed and the nuclei held, as in the main line of an X-ray photoelectron spectrum (XPS). It counts from the Fermi level. For a shift from a gas, the clean face's work function is added. A shift is this line less the other, so that a positive one is a higher binding energy. Its initial-state part is the change in the depth of the shell's Kohn–Sham level without a hole, and its final-state part is the rest, which is negative where the hole is better screened. Satellites, multiplets and vibrations are left out.", "method": "Plane-wave PAW DFT in VASP 6.6.1, in r²SCAN, RPBE and PBEsol, all on that one structure, with a cutoff of 450 eV, real-space projectors, Gaussian smearing of 0.15 eV, a Γ-centred 3×3 mesh, and the Coulomb kernel cut off across the vacuum. The PAW files are Ti_sv, N_GW, Si_GW and H. Each energy is the difference of two self-consistent total energies, with and without the hole (ΔSCF). The hole is spherical and has no spin, and the rest of the core is frozen. The runs have no spin. The electron goes to the Fermi level. Our own classical correction, for a charge and its mirror image with the calculated dipole, takes out the repulsion of the hole's periodic images. Charges are Bader's, from critic2, and count the hole's own. They're only a rough guide to a shift, since a hole makes its atom's basin swell, and the border between two atoms of one element moves easily. So a species' gain of Bader electrons overstates what the hole draws from the slab, most of all where its atom is bonded to the surface. A bond here is a distance within about 0.4 Å of the sum of two covalent radii.", "scale": "The calculation gives only differences, so each functional is made to match one measured line of each element, which no shift depends on: Si 2p3/2 at 107.1 eV in SiH4 gas (our estimate from the 107.3 eV that Ozaki et al., 2016 give for Si 2p, which we take for the doublet's centre); N 1s at 405.52 eV in NH3 gas (as given by Jana and Herbert, 2023); Ti 2p3/2 at 453.8 eV from the Fermi level in titanium (as given by the X-Ray Data Booklet).", "known_errors": "Our lab check was on faces of metals, clean and with atoms or small molecules. r²SCAN missed 19 measured shifts of the substrate's own top atoms by 0.07 eV on average, or 20% of their mean size (RPBE by 0.06 eV and PBEsol by 0.06 eV), and by 0.1 at most, and had the right sign in 15 of the 15 of 0.2 eV or more. It missed 34 binding energies by 0.20 eV on average, or 0.05% (RPBE by 0.26 eV and PBEsol by 0.27 eV), and by 0.7 at most. In a change of those from one species or surface to another it missed by 0.29 eV, or 23% of the changes' mean size. That met our own marks. It had no case like this one, with such a species on this sort of substrate, so these values' errors may be larger. The scale of Ti is set in a metallic crystal, and carries over to other materials less well. On such scales r²SCAN's binding energies of gases were off from measurements by -0.1 to +0.1 eV for Sn, -1.2 to -0.3 eV for Ti, -1.1 to -0.3 eV for Cr, +0.3 to +0.4 eV for Fe and +0.2 to +0.9 eV for Co (at most 0.3%), and no other element was tested. A distance between such a line and another element's has that error too, and shifts between like compounds should be surer. On the molecules by which we chose the PAW files, r²SCAN's shifts differed on average from those of all-electron PySCF, whose whole core relaxes, by 0.18 eV for Si (7%; 6 molecules; 0.11 eV in the final-state part alone), 0.04 eV for N (1%; 8 molecules; 0.02 eV in the final-state part alone) and 0.09 eV for Ti (3%; 3 molecules; 0.10 eV in the final-state part alone). In tests on Al, Cu or Ru, a line moved by 0.02 eV on average and 0.07 at most with the holes twice as far apart, at the same coverage (6 holes, in PBEsol); by 0.01 eV on average and 0.02 at most with a finer k-mesh (6 holes, in PBEsol); by 0.04 eV on average and 0.14 at most with a cutoff of 600 eV and exact projectors (6 holes, in r²SCAN). At the top of a tall species the holes' distance moved one by 0.11 eV. No thicker slab of a metal was tested. No shift of a surface species from a free molecule was checked against measurements, and such a one also has the error of the face's vacuum level. The lines are for this coverage, and include the field of the species in the other cells. In three PBEsol tests outside metals, a quarter of the coverage moved a line by 0.14 to 0.37 eV, or 14 to 27% of the species' change to the vacuum level. A line also depends on its structure: bonds 0.02 Å shorter moved one molecule's Hf 4f by 0.22 eV.", "substrate": {"about": "Its own lines are of a hole in a supercell of 128 atoms of the bulk crystal, at the slab's calculated lattice. The scales' crystals have lattices of their own, so even a pure metal's line can differ a little from the one that sets its scale.", "binding_energy_eV": {"Ti 2p3/2": {"r²SCAN": 454.73, "RPBE": 454.75, "PBEsol": 454.76}, "N 1s": {"r²SCAN": 397.22, "RPBE": 397.22, "PBEsol": 397.43}}, "clean_face's_work_function_eV": {"r²SCAN": 2.71, "RPBE": 2.63, "PBEsol": 2.91}, "work_function_with_the_species_in_r²SCAN_eV": 3.0}, "lines": [{"line": "Si 2p3/2", "atom": "Si1", "which_is": "Si in SiH3(NSi2H6), bonded to 3 H and N, and to N of the surface", "atoms_like_it_with_itself": 1, "bond_lengths_ang": {"H": [1.5, 1.62, 1.63], "N": [1.83], "surface N": [1.75]}, "height_over_the_clean_face's_outermost_heavy_atom_ang": 1.8, "binding_energy_eV": {"r²SCAN": 101.85, "RPBE": 101.7, "PBEsol": 101.62}, "shifts": [{"from": "free SiH3(NSi2H6)'s Si bonded to 3 H and N", "eV": {"r²SCAN": -2.6, "RPBE": -2.75, "PBEsol": -2.58}, "initial-state_part_in_r²SCAN_eV": 0.12, "final-state_part_in_r²SCAN_eV": -2.72}], "in_r²SCAN": {"bader_charge_without_and_with_the_hole_e": [2.83, 2.1], "species'_gain_of_bader_electrons_with_the_hole": 0.78, "correction_for_the_hole's_images_already_included_eV": -0.01}}, {"line": "N 1s", "atom": "N2", "which_is": "N in SiH3(NSi2H6), bonded to 3 Si, and to Ti of the surface", "atoms_like_it_with_itself": 1, "bond_lengths_ang": {"Si": [1.77, 1.77, 1.83], "surface Ti": [2.41]}, "height_over_the_clean_face's_outermost_heavy_atom_ang": 2.2, "binding_energy_eV": {"r²SCAN": 399.13, "RPBE": 398.98, "PBEsol": 399.08}, "shifts": [{"from": "the substrate's own line", "eV": {"r²SCAN": 1.91, "RPBE": 1.77, "PBEsol": 1.65}, "initial-state_part_in_r²SCAN_eV": 0.83, "final-state_part_in_r²SCAN_eV": 1.08}, {"from": "free SiH3(NSi2H6)'s N bonded to 3 Si", "eV": {"r²SCAN": -2.03, "RPBE": -2.19, "PBEsol": -2.02}, "initial-state_part_in_r²SCAN_eV": 0.34, "final-state_part_in_r²SCAN_eV": -2.37}], "in_r²SCAN": {"bader_charge_without_and_with_the_hole_e": [-2.27, -1.76], "species'_gain_of_bader_electrons_with_the_hole": 0.6, "correction_for_the_hole's_images_already_included_eV": -0.02}}, {"line": "Si 2p3/2", "atom": "Si3", "which_is": "Si in SiH3(NSi2H6), bonded to 3 H and N", "atoms_like_it_with_itself": 2, "bond_lengths_ang": {"H": [1.47, 1.49, 1.5], "N": [1.77]}, "height_over_the_clean_face's_outermost_heavy_atom_ang": 2.8, "binding_energy_eV": {"r²SCAN": 102.25, "RPBE": 102.08, "PBEsol": 101.98}, "shifts": [{"from": "free SiH3(NSi2H6)'s Si bonded to 3 H and N", "eV": {"r²SCAN": -2.2, "RPBE": -2.37, "PBEsol": -2.22}, "initial-state_part_in_r²SCAN_eV": 0.04, "final-state_part_in_r²SCAN_eV": -2.24}], "in_r²SCAN": {"bader_charge_without_and_with_the_hole_e": [2.73, 1.85], "species'_gain_of_bader_electrons_with_the_hole": 0.67, "correction_for_the_hole's_images_already_included_eV": -0.02}}, {"line": "Ti 2p3/2", "atom": "Ti4", "which_is": "surface Ti bonded to 5 N, and to N of the species", "atoms_like_it_with_itself": 1, "bond_lengths_ang": {"N": [2.02, 2.03, 2.11, 2.13, 2.25], "species N": [2.41]}, "height_over_the_clean_face's_outermost_heavy_atom_ang": -0.1, "binding_energy_eV": {"r²SCAN": 454.64, "RPBE": 454.66, "PBEsol": 454.67}, "shifts": [{"from": "the substrate's own line", "eV": {"r²SCAN": -0.09, "RPBE": -0.09, "PBEsol": -0.09}, "initial-state_part_in_r²SCAN_eV": -0.04, "final-state_part_in_r²SCAN_eV": -0.05}], "in_r²SCAN": {"bader_charge_without_and_with_the_hole_e": [1.79, 1.42], "correction_for_the_hole's_images_already_included_eV": 0.0}}, {"line": "N 1s", "atom": "N5", "which_is": "surface N bonded to 5 Ti, and to Si of the species", "atoms_like_it_with_itself": 1, "bond_lengths_ang": {"Ti": [2.15, 2.21, 2.21, 2.22, 2.25], "species Si": [1.75]}, "height_over_the_clean_face's_outermost_heavy_atom_ang": 0.0, "binding_energy_eV": {"r²SCAN": 397.49, "RPBE": 397.45, "PBEsol": 397.65}, "shifts": [{"from": "the substrate's own line", "eV": {"r²SCAN": 0.28, "RPBE": 0.24, "PBEsol": 0.21}, "initial-state_part_in_r²SCAN_eV": -0.01, "final-state_part_in_r²SCAN_eV": 0.29}], "in_r²SCAN": {"bader_charge_without_and_with_the_hole_e": [-2.04, -1.64], "correction_for_the_hole's_images_already_included_eV": 0.0}}, {"line": "Ti 2p3/2", "atom": "Ti6", "which_is": "surface Ti bonded to H and 5 N", "atoms_like_it_with_itself": 2, "bond_lengths_ang": {"H": [1.98], "N": [2.03, 2.06, 2.11, 2.14, 2.21]}, "height_over_the_clean_face's_outermost_heavy_atom_ang": -0.1, "binding_energy_eV": {"r²SCAN": 454.81, "RPBE": 454.81, "PBEsol": 454.8}, "shifts": [{"from": "the substrate's own line", "eV": {"r²SCAN": 0.08, "RPBE": 0.06, "PBEsol": 0.04}, "initial-state_part_in_r²SCAN_eV": 0.16, "final-state_part_in_r²SCAN_eV": -0.08}], "in_r²SCAN": {"bader_charge_without_and_with_the_hole_e": [1.83, 1.45], "correction_for_the_hole's_images_already_included_eV": 0.0}}], "agreement_of_the_functionals": {"shifts_whose_sign_they_agree_on": 5, "shifts_whose_sign_they_disagree_on": 0, "other_shifts_within_0.1_eV_of_zero_in_one_or_more": 2, "their_mean_span": "0.13 eV, or 10% of the shifts' mean size"}, "clean_face's_top_atoms'_binding_energies_in_r²SCAN_eV": ["N bonded to 5 Ti, 0.0 Å deep: 396.83", "Ti bonded to 5 N, 0.2 Å deep: 454.80", "N bonded to 6 Ti, 2.2 Å deep: 397.44", "Ti bonded to 6 N, 2.2 Å deep: 454.55"], "structure": {"about": "In Å, with z along the outward normal. The atoms with lines are numbered, and the rest of the species and the slab's nearest atoms follow.", "cell_ang": [[10.77, 0.0, 0.0], [0.0, 10.77, 0.0], [0.0, 0.0, 21.0]], "atoms": ["Si1 0.00 0.00 0.00", "N2 0.34 -1.73 0.49", "Si3 -0.95 -2.79 1.05", "Ti4 0.40 -2.04 -1.91", "N5 -0.03 0.16 -1.74", "Ti6 2.14 0.57 -1.85", "H -1.60 -0.29 0.04", "H 1.59 0.34 0.04", "H -0.23 1.18 0.91", "Si 1.95 -2.21 1.05", "H 2.96 -1.15 1.01", "H 1.81 -2.68 2.45", "H 2.46 -3.43 0.33", "H -2.30 -2.20 1.00", "H -0.96 -4.11 0.34", "H -0.66 -3.15 2.46", "Ti -2.20 -0.27 -1.85", "N 0.81 -4.01 -1.80", "N 0.38 -1.93 -3.93", "N 4.12 0.98 -1.75", "N 2.04 0.56 -3.91", "N 2.46 -1.52 -1.80", "N -1.69 -2.35 -1.80", "N 1.62 2.64 -1.77", "Ti -0.03 0.14 -3.90", "Ti -0.46 2.33 -1.92", "Ti 2.88 -3.58 -1.90", "Ti -1.28 -4.43 -1.90", "Ti 0.80 -3.98 -3.93", "Ti 4.10 0.97 -3.92", "Ti -1.68 -2.32 -3.91", "Ti 2.44 -1.51 -3.91", "N -2.52 1.82 -1.77", "Ti 3.69 3.06 -1.92", "Ti 4.55 -1.10 -1.92", "Ti 1.63 2.61 -3.92", "N -2.10 -0.27 -3.91", "N -0.44 2.22 -3.91", "N -0.87 4.30 -1.76", "N -4.18 -0.69 -1.75"]}, "run_times": ["the ground state of a slab in VASP, in PBEsol and then RPBE and then r²SCAN (117 atoms): 3,640 s on 16 vCPUs (Intel Xeon).", "a core hole of a slab in VASP, in PBEsol and then RPBE and then r²SCAN, 6 runs (117 atoms): 2,852 to 4,063 s each on 16 vCPUs (AMD EPYC, Intel Xeon)."]}